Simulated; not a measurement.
{"material": "amorphous Hf₀.₆Be₀.₄O₁.₆ on GaN", "family": "amorphous insulators on GaN and silicon carbide", "design": {"channel": "GaN", "host": "Hf", "guest": "Be", "share": 0.4, "nitrogen": 0}, "what": "one periodic stack of amorphous Hf₀.₆Be₀.₄O₁.₆ and GaN(0001), with two interfaces", "formula": "Be18Ga120Hf27H18N120O81", "method": "Quenched from the melt with the learned potential PET-MAD, and partly relaxed in r²SCAN with the channel's inner planes held. The barriers use this stack's line-up, HSE06 edges for the channel, and dielectric-dependent PBE0 edges for the vibrating glass. The channel is two mirrored halves, whose backs are capped with hydrogen and face each other across a gap.", "check_against_measurements": {"summary": "Barriers for holes were compared with 18 photoemission values from three groups, mostly of simple oxides on GaN. A change of insulator within one group's values was 0.63 eV off, against 1.03 eV for predicting no change, but among the metal oxides alone it was hardly better than predicting no change. Barriers for electrons failed the same check (1.6 eV off, no better than no change), and oxynitrides, the interface's own dipole and the other properties are unchecked.", "properties": {"barrier for holes": {"bar": "missed, with an error in a change of 0.63 eV, where 0.5 was allowed and predicting no change gives 1.03", "least_change_taken_as_resolved": "0.65 eV"}}, "failed": {"barrier for electrons": "an error in a change of 1.63 eV, against a bar of 0.50 and 1.60 for predicting no change"}}, "known_limit": "Against 12 measured cases on GaN and SiC, ten of this method's conduction edges were within about 0.8 eV, as often high as low. MgO's was about 3 eV too low, and that of an oxide of Al and Ti 1.5 eV too high. So a change in the barrier for electrons between insulators was no better than predicting none.", "caveats": ["By our own rule, a cell is partly crystallised if its cations' strongest Bragg peak is over half a perfect crystal's. Glassy ones have 0.15 to 0.4 of it, and some lie between.", "The hybrid's gaps of these glasses can miss those of real films by about 2 eV either way. Silica's is 9.9 eV against a measured 8.9 (Afanas'ev and Stesmans, 2000), and MgO's barriers on GaN are 2.3 eV for holes and 0.1 for electrons, against a measured 1.2 and 2.8 (Supardan and colleagues, 2019)."], "against_photoemission": "This very pair wasn't compared. In the check's HfO₂ on GaN, the barrier for holes is 0.31 eV above the median of 2 series of measurements (whose values span 1.3 eV). This design may miss by another amount.", "quench_ps": 13.8, "partly_crystallised": false, "strongest_bragg_peak_of_the_cations": 0.167, "barriers_ev": {"electrons": 1.767, "holes": 1.403}, "r2scan_gap_at_one_k_point_ev": 2.394, "largest_force_left_ev_angstrom": 0.067, "structure_from_learned_potential": {"lattice_angstrom": [[9.567, 5.524, 0.0], [-9.567, 5.524, 0.0], [0.0, 0.0, 44.593]], "sites_fractional": [["Ga", 0.0033, 0.5024, 0.6295], ["Ga", 0.1733, 0.8327, 0.6296], ["Ga", 0.004, 0.0045, 0.6299], ["Ga", 0.1673, 0.3278, 0.6312], ["Ga", 0.3313, 0.662, 0.63], ["Ga", 0.3345, 0.161, 0.6321], ["Ga", 0.5013, 0.4998, 0.6273], ["Ga", 0.6743, 0.8354, 0.6318], ["Ga", 0.5009, 0.999, 0.6263], ["Ga", 0.6684, 0.3305, 0.6272], ["Ga", 0.8346, 0.6699, 0.6285], ["Ga", 0.8287, 0.1631, 0.6299], ["N", 0.1687, 0.6653, 0.6143], ["N", 0.3334, 0.9987, 0.6138], ["N", 0.1714, 0.1665, 0.6156], ["N", 0.3307, 0.4952, 0.6152], ["N", 0.5025, 0.8282, 0.6167], ["N", 0.4992, 0.3302, 0.6158], ["N", 0.6677, 0.6689, 0.6144], ["N", 0.8359, 0.0007, 0.6149], ["N", 0.6683, 0.1656, 0.6126], ["N", 0.8355, 0.5025, 0.6149], ["N", 0.0052, 0.8357, 0.6164], ["N", 0.0005, 0.3314, 0.6173], ["Ga", 0.1671, 0.6668, 0.5709], ["Ga", 0.3329, 0.0002, 0.5707], ["Ga", 0.1677, 0.1667, 0.5717], ["Ga", 0.3322, 0.499, 0.5712], ["Ga", 0.5007, 0.8319, 0.5717], ["Ga", 0.4991, 0.3318, 0.5714], ["Ga", 0.667, 0.6678, 0.5709], ["Ga", 0.8334, 0.9999, 0.5714], ["Ga", 0.6674, 0.1666, 0.57], ["Ga", 0.8339, 0.5006, 0.571], ["Ga", 0.0013, 0.8342, 0.5716], ["Ga", 0.0001, 0.3328, 0.572], ["N", 0.0, 0.5, 0.5566], ["N", 0.1667, 0.8333, 0.5566], ["N", 0.0, 0.0, 0.5566], ["N", 0.1667, 0.3333, 0.5566], ["N", 0.3333, 0.6667, 0.5566], ["N", 0.3333, 0.1667, 0.5566], ["N", 0.5, 0.5, 0.5566], ["N", 0.6667, 0.8333, 0.5566], ["N", 0.5, 0.0, 0.5566], ["N", 0.6667, 0.3333, 0.5566], ["N", 0.8333, 0.6667, 0.5566], ["N", 0.8333, 0.1667, 0.5566], ["Ga", 0.0, 0.5, 0.5127], ["Ga", 0.1667, 0.8333, 0.5127], ["Ga", 0.0, 0.0, 0.5127], ["Ga", 0.1667, 0.3333, 0.5127], ["Ga", 0.3333, 0.6667, 0.5127], ["Ga", 0.3333, 0.1667, 0.5127], ["Ga", 0.5, 0.5, 0.5127], ["Ga", 0.6667, 0.8333, 0.5127], ["Ga", 0.5, 0.0, 0.5127], ["Ga", 0.6667, 0.3333, 0.5127], ["Ga", 0.8333, 0.6667, 0.5127], ["Ga", 0.8333, 0.1667, 0.5127], ["N", 0.1667, 0.6667, 0.4984], ["N", 0.3333, 1.0, 0.4984], ["N", 0.1667, 0.1667, 0.4984], ["N", 0.3333, 0.5, 0.4984], ["N", 0.5, 0.8333, 0.4984], ["N", 0.5, 0.3333, 0.4984], ["N", 0.6667, 0.6667, 0.4984], ["N", 0.8333, 1.0, 0.4984], ["N", 0.6667, 0.1667, 0.4984], ["N", 0.8333, 0.5, 0.4984], ["N", 0.0, 0.8333, 0.4984], ["N", 1.0, 0.3333, 0.4984], ["Ga", 0.1667, 0.6667, 0.4545], ["Ga", 0.3333, 1.0, 0.4545], ["Ga", 0.1667, 0.1667, 0.4545], ["Ga", 0.3333, 0.5, 0.4545], ["Ga", 0.5, 0.8333, 0.4545], ["Ga", 0.5, 0.3333, 0.4545], ["Ga", 0.6667, 0.6667, 0.4545], ["Ga", 0.8333, 1.0, 0.4545], ["Ga", 0.6667, 0.1667, 0.4545], ["Ga", 0.8333, 0.5, 0.4545], ["Ga", 0.0, 0.8333, 0.4545], ["Ga", 1.0, 0.3333, 0.4545], ["N", 0.0, 0.5, 0.4401], ["N", 0.1667, 0.8333, 0.4401], ["N", 0.0, 0.0, 0.4401], ["N", 0.1667, 0.3333, 0.4401], ["N", 0.3333, 0.6667, 0.4401], ["N", 0.3333, 0.1667, 0.4401], ["N", 0.5, 0.5, 0.4401], ["N", 0.6667, 0.8333, 0.4401], ["N", 0.5, 0.0, 0.4401], ["N", 0.6667, 0.3333, 0.4401], ["N", 0.8333, 0.6667, 0.4401], ["N", 0.8333, 0.1667, 0.4401], ["Ga", 0.0, 0.5, 0.3962], ["Ga", 0.1667, 0.8333, 0.3962], ["Ga", 0.0, 0.0, 0.3962], ["Ga", 0.1667, 0.3333, 0.3962], ["Ga", 0.3333, 0.6667, 0.3962], ["Ga", 0.3333, 0.1667, 0.3962], ["Ga", 0.5, 0.5, 0.3962], ["Ga", 0.6667, 0.8333, 0.3962], ["Ga", 0.5, 0.0, 0.3962], ["Ga", 0.6667, 0.3333, 0.3962], ["Ga", 0.8333, 0.6667, 0.3962], ["Ga", 0.8333, 0.1667, 0.3962], ["N", 0.1667, 0.6667, 0.3819], ["N", 0.3333, 1.0, 0.3819], ["N", 0.1667, 0.1667, 0.3819], ["N", 0.3333, 0.5, 0.3819], ["N", 0.5, 0.8333, 0.3819], ["N", 0.5, 0.3333, 0.3819], ["N", 0.6667, 0.6667, 0.3819], ["N", 0.8333, 1.0, 0.3819], ["N", 0.6667, 0.1667, 0.3819], ["N", 0.8333, 0.5, 0.3819], ["N", 0.0, 0.8333, 0.3819], ["N", 1.0, 0.3333, 0.3819], ["H", 0.3333, 1.0, 0.359], ["H", 0.1667, 0.1667, 0.359], ["H", 0.3333, 0.5, 0.359], ["H", 0.5, 0.8333, 0.359], ["H", 0.6667, 0.6667, 0.359], ["H", 0.6667, 0.1667, 0.359], ["H", 0.8333, 0.5, 0.359], ["H", 0.0, 0.8333, 0.359], ["H", 1.0, 0.3333, 0.359], ["Ga", 0.9996, 0.5018, 0.0014], ["Ga", 0.1624, 0.8312, 0.0015], ["Ga", 0.9961, 0.0012, 0.9968], ["Ga", 0.1659, 0.3346, 0.0008], ["Ga", 0.3334, 0.6653, 0.001], ["Ga", 0.3297, 0.1634, 0.0015], ["Ga", 0.501, 0.4951, 0.0005], ["Ga", 0.6621, 0.8257, 0.9994], ["Ga", 0.4921, 0.9935, 0.9997], ["Ga", 0.6584, 0.3241, 0.9989], ["Ga", 0.8313, 0.6649, 0.9999], ["Ga", 0.8342, 0.1674, 0.998], ["N", 0.1673, 0.6665, 0.0154], ["N", 0.3284, 0.9972, 0.0153], ["N", 0.162, 0.1648, 0.014], ["N", 0.3354, 0.4989, 0.0143], ["N", 0.5001, 0.8319, 0.0143], ["N", 0.4961, 0.329, 0.0152], ["N", 0.6652, 0.6627, 0.0148], ["N", 0.8286, 0.9969, 0.0124], ["N", 0.6642, 0.1606, 0.013], ["N", 0.8272, 0.4949, 0.0134], ["N", 0.9957, 0.8354, 0.0137], ["N", 0.9984, 0.3331, 0.0146], ["Ga", 0.167, 0.6667, 0.0587], ["Ga", 0.333, 0.9997, 0.0586], ["Ga", 0.1656, 0.1659, 0.0579], ["Ga", 0.3339, 0.4998, 0.0582], ["Ga", 0.5006, 0.8336, 0.0581], ["Ga", 0.4998, 0.333, 0.0585], ["Ga", 0.6667, 0.6664, 0.0583], ["Ga", 0.8331, 0.9998, 0.057], ["Ga", 0.6668, 0.1659, 0.0574], ["Ga", 0.832, 0.4992, 0.0578], ["Ga", 0.9993, 0.8344, 0.0577], ["Ga", 0.9996, 0.3329, 0.0582], ["N", 0.0, 0.5, 0.0726], ["N", 0.1667, 0.8333, 0.0726], ["N", 0.0, 0.0, 0.0726], ["N", 0.1667, 0.3333, 0.0726], ["N", 0.3333, 0.6667, 0.0726], ["N", 0.3333, 0.1667, 0.0726], ["N", 0.5, 0.5, 0.0726], ["N", 0.6667, 0.8333, 0.0726], ["N", 0.5, 0.0, 0.0726], ["N", 0.6667, 0.3333, 0.0726], ["N", 0.8333, 0.6667, 0.0726], ["N", 0.8333, 0.1667, 0.0726], ["Ga", 0.0, 0.5, 0.1165], ["Ga", 0.1667, 0.8333, 0.1165], ["Ga", 0.0, 0.0, 0.1165], ["Ga", 0.1667, 0.3333, 0.1165], ["Ga", 0.3333, 0.6667, 0.1165], ["Ga", 0.3333, 0.1667, 0.1165], ["Ga", 0.5, 0.5, 0.1165], ["Ga", 0.6667, 0.8333, 0.1165], ["Ga", 0.5, 0.0, 0.1165], ["Ga", 0.6667, 0.3333, 0.1165], ["Ga", 0.8333, 0.6667, 0.1165], ["Ga", 0.8333, 0.1667, 0.1165], ["N", 0.1667, 0.6667, 0.1308], ["N", 0.3333, 1.0, 0.1308], ["N", 0.1667, 0.1667, 0.1308], ["N", 0.3333, 0.5, 0.1308], ["N", 0.5, 0.8333, 0.1308], ["N", 0.5, 0.3333, 0.1308], ["N", 0.6667, 0.6667, 0.1308], ["N", 0.8333, 1.0, 0.1308], ["N", 0.6667, 0.1667, 0.1308], ["N", 0.8333, 0.5, 0.1308], ["N", 0.0, 0.8333, 0.1308], ["N", 1.0, 0.3333, 0.1308], ["Ga", 0.1667, 0.6667, 0.1747], ["Ga", 0.3333, 1.0, 0.1747], ["Ga", 0.1667, 0.1667, 0.1747], ["Ga", 0.3333, 0.5, 0.1747], ["Ga", 0.5, 0.8333, 0.1747], ["Ga", 0.5, 0.3333, 0.1747], ["Ga", 0.6667, 0.6667, 0.1747], ["Ga", 0.8333, 1.0, 0.1747], ["Ga", 0.6667, 0.1667, 0.1747], ["Ga", 0.8333, 0.5, 0.1747], ["Ga", 0.0, 0.8333, 0.1747], ["Ga", 1.0, 0.3333, 0.1747], ["N", 0.0, 0.5, 0.1891], ["N", 0.1667, 0.8333, 0.1891], ["N", 0.0, 0.0, 0.1891], ["N", 0.1667, 0.3333, 0.1891], ["N", 0.3333, 0.6667, 0.1891], ["N", 0.3333, 0.1667, 0.1891], ["N", 0.5, 0.5, 0.1891], ["N", 0.6667, 0.8333, 0.1891], ["N", 0.5, 0.0, 0.1891], ["N", 0.6667, 0.3333, 0.1891], ["N", 0.8333, 0.6667, 0.1891], ["N", 0.8333, 0.1667, 0.1891], ["Ga", 0.0, 0.5, 0.233], ["Ga", 0.1667, 0.8333, 0.233], ["Ga", 0.0, 0.0, 0.233], ["Ga", 0.1667, 0.3333, 0.233], ["Ga", 0.3333, 0.6667, 0.233], ["Ga", 0.3333, 0.1667, 0.233], ["Ga", 0.5, 0.5, 0.233], ["Ga", 0.6667, 0.8333, 0.233], ["Ga", 0.5, 0.0, 0.233], ["Ga", 0.6667, 0.3333, 0.233], ["Ga", 0.8333, 0.6667, 0.233], ["Ga", 0.8333, 0.1667, 0.233], ["N", 0.1667, 0.6667, 0.2473], ["N", 0.3333, 1.0, 0.2473], ["N", 0.1667, 0.1667, 0.2473], ["N", 0.3333, 0.5, 0.2473], ["N", 0.5, 0.8333, 0.2473], ["N", 0.5, 0.3333, 0.2473], ["N", 0.6667, 0.6667, 0.2473], ["N", 0.8333, 1.0, 0.2473], ["N", 0.6667, 0.1667, 0.2473], ["N", 0.8333, 0.5, 0.2473], ["N", 0.0, 0.8333, 0.2473], ["N", 1.0, 0.3333, 0.2473], ["H", 0.3333, 1.0, 0.2702], ["H", 0.1667, 0.1667, 0.2702], ["H", 0.3333, 0.5, 0.2702], ["H", 0.5, 0.8333, 0.2702], ["H", 0.6667, 0.6667, 0.2702], ["H", 0.6667, 0.1667, 0.2702], ["H", 0.8333, 0.5, 0.2702], ["H", 0.0, 0.8333, 0.2702], ["H", 1.0, 0.3333, 0.2702], ["O", 0.9466, 0.0687, 0.8488], ["Hf", 0.1285, 0.339, 0.7519], ["O", 0.2956, 0.9189, 0.8035], ["O", 0.1405, 0.0081, 0.8422], ["O", 0.2034, 0.5457, 0.9135], ["Hf", 0.3717, 0.2886, 0.8732], ["O", 0.4933, 0.4866, 0.8597], ["Be", 0.6829, 0.6559, 0.9462], ["O", 0.7785, 0.5607, 0.7682], ["O", 0.435, 0.9629, 0.9601], ["Be", 0.6499, 0.1608, 0.6792], ["O", 0.8708, 0.192, 0.9569], ["O", 0.0097, 0.5141, 0.9601], ["O", 0.2114, 0.3875, 0.7958], ["Be", 0.0933, 0.6514, 0.8346], ["Be", 0.9629, 0.9239, 0.8473], ["Hf", 0.4052, 0.5743, 0.9271], ["O", 0.5406, 0.3153, 0.909], ["O", 0.2599, 0.1082, 0.9006], ["Be", 0.7236, 0.1495, 0.732], ["O", 0.4331, 0.8974, 0.8544], ["O", 0.1372, 0.7598, 0.8593], ["Hf", 0.8312, 0.4765, 0.6955], ["Hf", 0.018, 0.3759, 0.9345], ["O", 0.9224, 0.8599, 0.7181], ["O", 0.1803, 0.3062, 0.6741], ["Be", 0.8873, 0.0781, 0.9352], ["Hf", 0.8032, 0.1632, 0.809], ["Hf", 0.2927, 0.9706, 0.8627], ["O", 0.7225, 0.8594, 0.6737], ["Hf", 0.1757, 0.6747, 0.7013], ["O", 0.3083, 0.9099, 0.9063], ["Hf", 0.2296, 0.9701, 0.7669], ["O", 0.9927, 0.3338, 0.8301], ["Be", 0.7522, 0.0026, 0.6871], ["O", 0.2963, 0.6177, 0.6711], ["O", 0.1886, 0.6142, 0.8166], ["O", 0.8144, 0.6811, 0.67], ["O", 0.9582, 0.1451, 0.7855], ["O", 0.9956, 0.0162, 0.6716], ["O", 0.8273, 0.3371, 0.7242], ["O", 0.591, 0.3234, 0.7567], ["O", 0.6729, 0.5117, 0.7098], ["O", 0.6804, 0.8077, 0.8591], ["O", 0.6551, 0.9652, 0.8187], ["O", 0.7594, 0.3288, 0.8123], ["Hf", 0.9794, 0.2412, 0.8697], ["Hf", 0.9386, 0.9804, 0.7552], ["Be", 0.0094, 0.7834, 0.7288], ["O", 0.6313, 0.6312, 0.9122], ["Hf", 0.1834, 0.1879, 0.9337], ["O", 0.7347, 0.8414, 0.7653], ["Hf", 0.8075, 0.3898, 0.7674], ["O", 0.6451, 0.7756, 0.9586], ["Be", 0.6582, 0.5958, 0.6836], ["O", 0.1859, 0.2935, 0.8587], ["O", 0.9133, 0.7847, 0.8691], ["O", 0.4781, 0.8044, 0.7763], ["O", 0.1835, 0.8617, 0.7259], ["O", 0.7269, 0.007, 0.7218], ["O", 0.3364, 0.6633, 0.9596], ["O", 0.4678, 0.1682, 0.8614], ["Be", 0.6363, 0.8474, 0.9296], ["Hf", 0.1267, 0.164, 0.819], ["O", 0.3721, 0.0997, 0.7387], ["O", 0.7838, 0.1368, 0.6706], ["Hf", 0.8806, 0.7013, 0.7988], ["O", 0.748, 0.4643, 0.8638], ["O", 0.3263, 0.1267, 0.6726], ["O", 0.0084, 0.5328, 0.6709], ["O", 0.175, 0.3468, 0.9588], ["Be", 0.8114, 0.4552, 0.8336], ["O", 0.3291, 0.3746, 0.9116], ["Hf", 0.3371, 0.4867, 0.6955], ["O", 0.5191, 0.6357, 0.7212], ["Hf", 0.2259, 0.7342, 0.931], ["O", 0.5865, 0.1352, 0.7146], ["O", 0.5291, 0.4967, 0.958], ["O", 0.6938, 0.3188, 0.6678], ["Hf", 0.701, 0.6385, 0.8703], ["O", 0.7034, 0.6329, 0.8228], ["O", 0.4972, 0.7763, 0.9092], ["Be", 0.0159, 0.7375, 0.8814], ["O", 0.2146, 0.8266, 0.6701], ["O", 0.3358, 0.3785, 0.7353], ["O", 0.9836, 0.6301, 0.7213], ["O", 0.0091, 0.4151, 0.7739], ["O", 0.9441, 0.5893, 0.8216], ["O", 0.6028, 0.2866, 0.9595], ["Hf", 0.5502, 0.4779, 0.7462], ["O", 0.0003, 0.0367, 0.9552], ["Be", 0.8731, 0.8589, 0.6846], ["Hf", 0.363, 0.0003, 0.6968], ["O", 0.5084, 0.5229, 0.6688], ["O", 0.8288, 0.6692, 0.9576], ["O", 0.8924, 0.3414, 0.898], ["O", 0.316, 0.1549, 0.9595], ["Hf", 0.6584, 0.7897, 0.8085], ["O", 0.0392, 0.1614, 0.7255], ["O", 0.0195, 0.1957, 0.9121], ["O", 0.7274, 0.1698, 0.7679], ["Hf", 0.4372, 0.0962, 0.9307], ["O", 0.1243, 0.7927, 0.9611], ["O", 0.0131, 0.8296, 0.7658], ["O", 0.0262, 0.689, 0.9129], ["O", 0.7553, 0.9748, 0.9143], ["O", 0.5133, 0.0252, 0.6665], ["O", 0.3446, 0.269, 0.8234], ["Hf", 0.6217, 0.94, 0.876], ["O", 0.7527, 0.1507, 0.8589], ["O", 0.1864, 0.5008, 0.7229], ["O", 0.8923, 0.8838, 0.8119], ["O", 0.389, 0.8181, 0.7157], ["O", 0.4558, 0.6715, 0.8273], ["O", 0.524, 0.5634, 0.7826], ["Be", 0.0763, 0.1567, 0.69], ["Hf", 0.5537, 0.8208, 0.7355], ["Be", 0.528, 0.192, 0.7387], ["O", 0.1487, 0.0913, 0.7762], ["Be", 0.9746, 0.7051, 0.9443], ["O", 0.5886, 0.0903, 0.9059], ["Hf", 0.3766, 0.7934, 0.8139], ["Be", 0.0963, 0.4471, 0.8056], ["Hf", 0.6784, 0.2688, 0.8825], ["Hf", 0.4052, 0.4732, 0.8174], ["Be", 0.5607, 0.3805, 0.9419]]}, "structure_after_r2scan": {"lattice_angstrom": [[9.567, 5.524, 0.0], [-9.567, 5.524, 0.0], [0.0, 0.0, 44.593]], "sites_fractional": [["Ga", 0.0044, 0.5036, 0.6296], ["Ga", 0.1736, 0.8338, 0.6296], ["Ga", 0.0056, 0.0079, 0.6297], ["Ga", 0.1693, 0.3306, 0.6314], ["Ga", 0.332, 0.664, 0.6304], ["Ga", 0.3356, 0.163, 0.6314], ["Ga", 0.5009, 0.5016, 0.6275], ["Ga", 0.6769, 0.8379, 0.6315], ["Ga", 0.5009, 0.9999, 0.6266], ["Ga", 0.6691, 0.3319, 0.6269], ["Ga", 0.8329, 0.6647, 0.6279], ["Ga", 0.8289, 0.1652, 0.6299], ["N", 0.1697, 0.667, 0.6143], ["N", 0.3338, 0.9994, 0.6136], ["N", 0.1725, 0.169, 0.6154], ["N", 0.3312, 0.4976, 0.6152], ["N", 0.5039, 0.8298, 0.6169], ["N", 0.5003, 0.3329, 0.6155], ["N", 0.6684, 0.6705, 0.6145], ["N", 0.8372, 0.0031, 0.6148], ["N", 0.6679, 0.1661, 0.6126], ["N", 0.8372, 0.5006, 0.6139], ["N", 0.0036, 0.836, 0.6171], ["N", 0.0017, 0.3326, 0.6174], ["Ga", 0.1672, 0.6669, 0.571], ["Ga", 0.3331, 0.0003, 0.5707], ["Ga", 0.168, 0.1674, 0.5716], ["Ga", 0.3321, 0.4994, 0.5713], ["Ga", 0.5008, 0.8321, 0.5719], ["Ga", 0.4993, 0.3324, 0.5713], ["Ga", 0.6669, 0.668, 0.5709], ["Ga", 0.8335, 0.0004, 0.5713], ["Ga", 0.6673, 0.1666, 0.57], ["Ga", 0.8342, 0.5001, 0.5706], ["Ga", 0.0011, 0.8343, 0.5719], ["Ga", 0.0003, 0.333, 0.5721], ["N", 0.0, 0.5, 0.5566], ["N", 0.1667, 0.8333, 0.5566], ["N", 0.0, 0.0, 0.5566], ["N", 0.1667, 0.3333, 0.5566], ["N", 0.3333, 0.6667, 0.5566], ["N", 0.3333, 0.1667, 0.5566], ["N", 0.5, 0.5, 0.5566], ["N", 0.6667, 0.8333, 0.5566], ["N", 0.5, 0.0, 0.5566], ["N", 0.6667, 0.3333, 0.5566], ["N", 0.8333, 0.6667, 0.5566], ["N", 0.8333, 0.1667, 0.5566], ["Ga", 0.0, 0.5, 0.5127], ["Ga", 0.1667, 0.8333, 0.5127], ["Ga", 0.0, 0.0, 0.5127], ["Ga", 0.1667, 0.3333, 0.5127], ["Ga", 0.3333, 0.6667, 0.5127], ["Ga", 0.3333, 0.1667, 0.5127], ["Ga", 0.5, 0.5, 0.5127], ["Ga", 0.6667, 0.8333, 0.5127], ["Ga", 0.5, 0.0, 0.5127], ["Ga", 0.6667, 0.3333, 0.5127], ["Ga", 0.8333, 0.6667, 0.5127], ["Ga", 0.8333, 0.1667, 0.5127], ["N", 0.1667, 0.6667, 0.4984], ["N", 0.3333, 1.0, 0.4984], ["N", 0.1667, 0.1667, 0.4984], ["N", 0.3333, 0.5, 0.4984], ["N", 0.5, 0.8333, 0.4984], ["N", 0.5, 0.3333, 0.4984], ["N", 0.6667, 0.6667, 0.4984], ["N", 0.8333, 1.0, 0.4984], ["N", 0.6667, 0.1667, 0.4984], ["N", 0.8333, 0.5, 0.4984], ["N", 0.0, 0.8333, 0.4984], ["N", 1.0, 0.3333, 0.4984], ["Ga", 0.1667, 0.6667, 0.4545], ["Ga", 0.3333, 1.0, 0.4545], ["Ga", 0.1667, 0.1667, 0.4545], ["Ga", 0.3333, 0.5, 0.4545], ["Ga", 0.5, 0.8333, 0.4545], ["Ga", 0.5, 0.3333, 0.4545], ["Ga", 0.6667, 0.6667, 0.4545], ["Ga", 0.8333, 1.0, 0.4545], ["Ga", 0.6667, 0.1667, 0.4545], ["Ga", 0.8333, 0.5, 0.4545], ["Ga", 0.0, 0.8333, 0.4545], ["Ga", 1.0, 0.3333, 0.4545], ["N", 0.0, 0.5, 0.4401], ["N", 0.1667, 0.8333, 0.4401], ["N", 0.0, 0.0, 0.4401], ["N", 0.1667, 0.3333, 0.4401], ["N", 0.3333, 0.6667, 0.4401], ["N", 0.3333, 0.1667, 0.4401], ["N", 0.5, 0.5, 0.4401], ["N", 0.6667, 0.8333, 0.4401], ["N", 0.5, 0.0, 0.4401], ["N", 0.6667, 0.3333, 0.4401], ["N", 0.8333, 0.6667, 0.4401], ["N", 0.8333, 0.1667, 0.4401], ["Ga", 0.0, 0.5, 0.3962], ["Ga", 0.1667, 0.8333, 0.3962], ["Ga", 0.0, 0.0, 0.3962], ["Ga", 0.1667, 0.3333, 0.3962], ["Ga", 0.3333, 0.6667, 0.3962], ["Ga", 0.3333, 0.1667, 0.3962], ["Ga", 0.5, 0.5, 0.3962], ["Ga", 0.6667, 0.8333, 0.3962], ["Ga", 0.5, 0.0, 0.3962], ["Ga", 0.6667, 0.3333, 0.3962], ["Ga", 0.8333, 0.6667, 0.3962], ["Ga", 0.8333, 0.1667, 0.3962], ["N", 0.1667, 0.6667, 0.3819], ["N", 0.3333, 1.0, 0.3819], ["N", 0.1667, 0.1667, 0.3819], ["N", 0.3333, 0.5, 0.3819], ["N", 0.5, 0.8333, 0.3819], ["N", 0.5, 0.3333, 0.3819], ["N", 0.6667, 0.6667, 0.3819], ["N", 0.8333, 1.0, 0.3819], ["N", 0.6667, 0.1667, 0.3819], ["N", 0.8333, 0.5, 0.3819], ["N", 0.0, 0.8333, 0.3819], ["N", 1.0, 0.3333, 0.3819], ["H", 0.3333, 1.0, 0.359], ["H", 0.1667, 0.1667, 0.359], ["H", 0.3333, 0.5, 0.359], ["H", 0.5, 0.8333, 0.359], ["H", 0.6667, 0.6667, 0.359], ["H", 0.6667, 0.1667, 0.359], ["H", 0.8333, 0.5, 0.359], ["H", 0.0, 0.8333, 0.359], ["H", 1.0, 0.3333, 0.359], ["Ga", 0.9988, 0.5032, 0.0015], ["Ga", 0.1629, 0.8325, 0.0013], ["Ga", 0.9966, 0.004, 0.9964], ["Ga", 0.1666, 0.337, 0.0006], ["Ga", 0.3332, 0.6673, 0.0011], ["Ga", 0.3295, 0.1653, 0.0013], ["Ga", 0.5021, 0.4978, 0.0005], ["Ga", 0.6626, 0.8285, 0.9994], ["Ga", 0.4931, 0.9957, 0.9998], ["Ga", 0.659, 0.3268, 0.9991], ["Ga", 0.8323, 0.6673, 0.9996], ["Ga", 0.8351, 0.1701, 0.9979], ["N", 0.167, 0.6676, 0.0155], ["N", 0.3288, 0.9991, 0.0151], ["N", 0.1623, 0.1669, 0.0139], ["N", 0.3363, 0.5011, 0.0142], ["N", 0.5003, 0.8337, 0.0144], ["N", 0.4961, 0.3309, 0.0152], ["N", 0.6664, 0.6654, 0.0147], ["N", 0.8295, 0.9995, 0.0124], ["N", 0.665, 0.1632, 0.013], ["N", 0.8272, 0.4973, 0.0136], ["N", 0.9966, 0.8376, 0.0134], ["N", 0.9993, 0.3353, 0.0146], ["Ga", 0.167, 0.6668, 0.0587], ["Ga", 0.3329, 0.9999, 0.0585], ["Ga", 0.1655, 0.1661, 0.0578], ["Ga", 0.334, 0.5, 0.0582], ["Ga", 0.5006, 0.8338, 0.0581], ["Ga", 0.4997, 0.3332, 0.0585], ["Ga", 0.6669, 0.6667, 0.0582], ["Ga", 0.8332, 0.0001, 0.057], ["Ga", 0.6669, 0.1662, 0.0573], ["Ga", 0.8319, 0.4996, 0.0578], ["Ga", 0.9992, 0.8347, 0.0576], ["Ga", 0.9997, 0.3332, 0.0582], ["N", 0.0, 0.5, 0.0726], ["N", 0.1667, 0.8333, 0.0726], ["N", 0.0, 0.0, 0.0726], ["N", 0.1667, 0.3333, 0.0726], ["N", 0.3333, 0.6667, 0.0726], ["N", 0.3333, 0.1667, 0.0726], ["N", 0.5, 0.5, 0.0726], ["N", 0.6667, 0.8333, 0.0726], ["N", 0.5, 0.0, 0.0726], ["N", 0.6667, 0.3333, 0.0726], ["N", 0.8333, 0.6667, 0.0726], ["N", 0.8333, 0.1667, 0.0726], ["Ga", 0.0, 0.5, 0.1165], ["Ga", 0.1667, 0.8333, 0.1165], ["Ga", 0.0, 0.0, 0.1165], ["Ga", 0.1667, 0.3333, 0.1165], ["Ga", 0.3333, 0.6667, 0.1165], ["Ga", 0.3333, 0.1667, 0.1165], ["Ga", 0.5, 0.5, 0.1165], ["Ga", 0.6667, 0.8333, 0.1165], ["Ga", 0.5, 0.0, 0.1165], ["Ga", 0.6667, 0.3333, 0.1165], ["Ga", 0.8333, 0.6667, 0.1165], ["Ga", 0.8333, 0.1667, 0.1165], ["N", 0.1667, 0.6667, 0.1308], ["N", 0.3333, 1.0, 0.1308], ["N", 0.1667, 0.1667, 0.1308], ["N", 0.3333, 0.5, 0.1308], ["N", 0.5, 0.8333, 0.1308], ["N", 0.5, 0.3333, 0.1308], ["N", 0.6667, 0.6667, 0.1308], ["N", 0.8333, 1.0, 0.1308], ["N", 0.6667, 0.1667, 0.1308], ["N", 0.8333, 0.5, 0.1308], ["N", 0.0, 0.8333, 0.1308], ["N", 1.0, 0.3333, 0.1308], ["Ga", 0.1667, 0.6667, 0.1747], ["Ga", 0.3333, 1.0, 0.1747], ["Ga", 0.1667, 0.1667, 0.1747], ["Ga", 0.3333, 0.5, 0.1747], ["Ga", 0.5, 0.8333, 0.1747], ["Ga", 0.5, 0.3333, 0.1747], ["Ga", 0.6667, 0.6667, 0.1747], ["Ga", 0.8333, 1.0, 0.1747], ["Ga", 0.6667, 0.1667, 0.1747], ["Ga", 0.8333, 0.5, 0.1747], ["Ga", 0.0, 0.8333, 0.1747], ["Ga", 1.0, 0.3333, 0.1747], ["N", 0.0, 0.5, 0.1891], ["N", 0.1667, 0.8333, 0.1891], ["N", 0.0, 0.0, 0.1891], ["N", 0.1667, 0.3333, 0.1891], ["N", 0.3333, 0.6667, 0.1891], ["N", 0.3333, 0.1667, 0.1891], ["N", 0.5, 0.5, 0.1891], ["N", 0.6667, 0.8333, 0.1891], ["N", 0.5, 0.0, 0.1891], ["N", 0.6667, 0.3333, 0.1891], ["N", 0.8333, 0.6667, 0.1891], ["N", 0.8333, 0.1667, 0.1891], ["Ga", 0.0, 0.5, 0.233], ["Ga", 0.1667, 0.8333, 0.233], ["Ga", 0.0, 0.0, 0.233], ["Ga", 0.1667, 0.3333, 0.233], ["Ga", 0.3333, 0.6667, 0.233], ["Ga", 0.3333, 0.1667, 0.233], ["Ga", 0.5, 0.5, 0.233], ["Ga", 0.6667, 0.8333, 0.233], ["Ga", 0.5, 0.0, 0.233], ["Ga", 0.6667, 0.3333, 0.233], ["Ga", 0.8333, 0.6667, 0.233], ["Ga", 0.8333, 0.1667, 0.233], ["N", 0.1667, 0.6667, 0.2473], ["N", 0.3333, 1.0, 0.2473], ["N", 0.1667, 0.1667, 0.2473], ["N", 0.3333, 0.5, 0.2473], ["N", 0.5, 0.8333, 0.2473], ["N", 0.5, 0.3333, 0.2473], ["N", 0.6667, 0.6667, 0.2473], ["N", 0.8333, 1.0, 0.2473], ["N", 0.6667, 0.1667, 0.2473], ["N", 0.8333, 0.5, 0.2473], ["N", 0.0, 0.8333, 0.2473], ["N", 1.0, 0.3333, 0.2473], ["H", 0.3333, 1.0, 0.2702], ["H", 0.1667, 0.1667, 0.2702], ["H", 0.3333, 0.5, 0.2702], ["H", 0.5, 0.8333, 0.2702], ["H", 0.6667, 0.6667, 0.2702], ["H", 0.6667, 0.1667, 0.2702], ["H", 0.8333, 0.5, 0.2702], ["H", 0.0, 0.8333, 0.2702], ["H", 1.0, 0.3333, 0.2702], ["O", 0.9528, 0.083, 0.8486], ["Hf", 0.1243, 0.3464, 0.7523], ["O", 0.2953, 0.9259, 0.8011], ["O", 0.1449, 0.021, 0.8421], ["O", 0.2058, 0.5536, 0.9135], ["Hf", 0.3785, 0.3032, 0.8731], ["O", 0.4961, 0.502, 0.8604], ["Be", 0.6858, 0.6636, 0.9462], ["O", 0.7687, 0.5677, 0.7685], ["O", 0.4414, 0.9709, 0.96], ["Be", 0.6468, 0.1648, 0.6791], ["O", 0.8725, 0.1979, 0.957], ["O", 0.0025, 0.5147, 0.9603], ["O", 0.2062, 0.3964, 0.7959], ["Be", 0.0931, 0.6631, 0.8339], ["Be", 0.9668, 0.9362, 0.8467], ["Hf", 0.408, 0.5815, 0.9273], ["O", 0.5446, 0.3264, 0.9092], ["O", 0.2608, 0.119, 0.8994], ["Be", 0.7194, 0.1599, 0.7321], ["O", 0.4352, 0.9133, 0.8543], ["O", 0.1413, 0.7729, 0.8586], ["Hf", 0.8271, 0.4828, 0.6941], ["Hf", 0.0196, 0.3828, 0.9346], ["O", 0.9242, 0.8722, 0.7177], ["O", 0.1844, 0.3172, 0.6741], ["Be", 0.8892, 0.0856, 0.9351], ["Hf", 0.8034, 0.1759, 0.8089], ["Hf", 0.2952, 0.9856, 0.8638], ["O", 0.732, 0.87, 0.6737], ["Hf", 0.1716, 0.6781, 0.7016], ["O", 0.3121, 0.9231, 0.9068], ["Hf", 0.2265, 0.9761, 0.7656], ["O", 0.9906, 0.3464, 0.83], ["Be", 0.743, 0.0079, 0.6872], ["O", 0.298, 0.625, 0.6714], ["O", 0.1873, 0.6234, 0.8162], ["O", 0.7946, 0.6326, 0.6682], ["O", 0.9587, 0.157, 0.7847], ["O", 0.003, 0.0359, 0.6713], ["O", 0.82, 0.3402, 0.7244], ["O", 0.5817, 0.3248, 0.7582], ["O", 0.6599, 0.5042, 0.7115], ["O", 0.684, 0.8218, 0.8594], ["O", 0.6572, 0.978, 0.8185], ["O", 0.7577, 0.3401, 0.8123], ["Hf", 0.9844, 0.255, 0.8693], ["Hf", 0.9387, 0.9901, 0.7566], ["Be", 0.0061, 0.7892, 0.7286], ["O", 0.6331, 0.6423, 0.9124], ["Hf", 0.1841, 0.1938, 0.933], ["O", 0.735, 0.8476, 0.7656], ["Hf", 0.8018, 0.3973, 0.7669], ["O", 0.6475, 0.7823, 0.9586], ["Be", 0.6485, 0.577, 0.6833], ["O", 0.1913, 0.3144, 0.8579], ["O", 0.9182, 0.7981, 0.8689], ["O", 0.48, 0.8099, 0.7776], ["O", 0.1798, 0.8631, 0.7254], ["O", 0.7195, 0.0133, 0.7216], ["O", 0.3379, 0.6684, 0.9599], ["O", 0.4715, 0.1813, 0.8611], ["Be", 0.638, 0.8539, 0.9294], ["Hf", 0.1308, 0.1744, 0.8188], ["O", 0.3648, 0.1073, 0.7372], ["O", 0.7812, 0.1415, 0.6703], ["Hf", 0.8778, 0.7114, 0.7983], ["O", 0.7509, 0.4773, 0.8637], ["O", 0.3264, 0.1299, 0.6717], ["O", 0.0076, 0.5352, 0.6707], ["O", 0.1764, 0.3525, 0.9588], ["Be", 0.8115, 0.4674, 0.8331], ["O", 0.3308, 0.3827, 0.9118], ["Hf", 0.3383, 0.4961, 0.6967], ["O", 0.5168, 0.6424, 0.7224], ["Hf", 0.2339, 0.7444, 0.9303], ["O", 0.5809, 0.1418, 0.7145], ["O", 0.5319, 0.5031, 0.958], ["O", 0.6894, 0.3191, 0.6675], ["Hf", 0.7046, 0.6533, 0.8704], ["O", 0.7067, 0.6486, 0.8231], ["O", 0.4957, 0.7855, 0.9097], ["Be", 0.0193, 0.748, 0.8809], ["O", 0.2132, 0.8296, 0.67], ["O", 0.331, 0.3863, 0.7365], ["O", 0.9759, 0.6341, 0.7211], ["O", 0.004, 0.4244, 0.774], ["O", 0.944, 0.6022, 0.821], ["O", 0.6048, 0.2933, 0.9595], ["Hf", 0.5477, 0.4841, 0.7486], ["O", 0.0013, 0.043, 0.9549], ["Be", 0.8835, 0.9028, 0.687], ["Hf", 0.361, 0.0043, 0.6965], ["O", 0.5021, 0.5233, 0.6689], ["O", 0.8314, 0.6736, 0.9572], ["O", 0.8958, 0.3524, 0.8981], ["O", 0.3162, 0.1606, 0.9593], ["Hf", 0.6556, 0.8003, 0.809], ["O", 0.0386, 0.1699, 0.7254], ["O", 0.0211, 0.2037, 0.9117], ["O", 0.7234, 0.1772, 0.768], ["Hf", 0.4449, 0.1071, 0.9315], ["O", 0.1283, 0.7946, 0.961], ["O", 0.0101, 0.8364, 0.7649], ["O", 0.0315, 0.6976, 0.9123], ["O", 0.7561, 0.983, 0.9145], ["O", 0.5126, 0.0253, 0.6668], ["O", 0.3476, 0.2844, 0.8238], ["Hf", 0.622, 0.9519, 0.8763], ["O", 0.7548, 0.161, 0.8591], ["O", 0.1817, 0.5073, 0.723], ["O", 0.8985, 0.8986, 0.8112], ["O", 0.3864, 0.8216, 0.7164], ["O", 0.4562, 0.6872, 0.8294], ["O", 0.5165, 0.5706, 0.7848], ["Be", 0.082, 0.1731, 0.6906], ["Hf", 0.5513, 0.8269, 0.7365], ["Be", 0.521, 0.1999, 0.7381], ["O", 0.1485, 0.0988, 0.7764], ["Be", 0.978, 0.7064, 0.944], ["O", 0.5925, 0.1025, 0.9057], ["Hf", 0.375, 0.8046, 0.8145], ["Be", 0.092, 0.457, 0.8053], ["Hf", 0.684, 0.2818, 0.8821], ["Hf", 0.3941, 0.4865, 0.8193], ["Be", 0.5642, 0.3892, 0.942]]}, "definitions": "The barrier for holes is the channel's valence edge less the insulator's, and that for electrons is the insulator's conduction edge less the channel's. By our own rule, the glass's valence edge passes over one filled level for every 20 anions, which in oxides usually puts it 0.2 to 0.7 eV under the highest, and with nitrogen can put it further. Its conduction edge passes over up to as many empty levels that are spread over fewer than ten atoms.", "run_times": ["r²SCAN and HSE06 on the channel's crystal (4 atoms): 11 s on 16 vCPUs (Intel Xeon).", "melt, quench and vibrations of the glass with PET-MAD, 6 runs (112 atoms): 1,056 to 1,323 s each on 4 vCPUs (Intel Xeon).", "r²SCAN relaxation of the glass in the DFT code, 6 runs (112 atoms): 329 to 565 s each on 16 vCPUs (Intel Xeon).", "levels of the glass in the DFT code, once with HSE06 and twice with dielectric-dependent PBE0, 6 runs (112 atoms): 555 to 1,049 s each on 16 vCPUs (Intel Xeon).", "melt and quench of the insulator on the channel with PET-MAD, 10 runs (294 atoms): 587 to 2,249 s each on 16 vCPUs (AMD EPYC, Intel Xeon).", "r²SCAN relaxation of the stack in the DFT code, 10 runs (384 atoms): 339 to 1,021 s each on 16 vCPUs (Intel Xeon)."]}